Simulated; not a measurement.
{"formula": "Ca4MgSi2N6", "space_group": "Fddd", "property": "electric field gradients and quadrupole couplings", "method": {"name": "r²SCAN", "program": "dft", "known_error": "In our tests on 74 crystals, 83 quadrupole couplings of various elements lay typically 10% from the measured ones, and within 25% four times in five, though small ones can be far off."}, "notes": ["The gradients are for atoms at rest. Vzz is the tensor's principal value of largest size. A coupling is the size of eQVzz/h, for the isotope's tabulated quadrupole moment Q (Stone, IAEA, INDC(NDS)-0833, 2021). A site's number counts its element's sites in the structure's order.", "The remaining notes are on the crystal's structure and ground state.", "The gap in r²SCAN is typically 20 to 30% too narrow, by our tests."], "caution": "Some of these results are doubtful; see the notes after them.", "values": {"sites": {"Ca1": {"Vzz_1e21_V_per_m2": -2.27, "asymmetry": 0.47, "isotope": "43Ca", "quadrupole_coupling_size_MHz": 2.24, "highest_NQR_line_MHz": 0.468}, "Ca2": {"Vzz_1e21_V_per_m2": -5.25, "asymmetry": 0.56, "isotope": "43Ca", "quadrupole_coupling_size_MHz": 5.18, "highest_NQR_line_MHz": 1.07}, "Mg": {"Vzz_1e21_V_per_m2": 5.19, "asymmetry": 0.1, "isotope": "25Mg", "quadrupole_coupling_size_MHz": 25.0, "highest_NQR_line_MHz": 7.48}, "Si": {"Vzz_1e21_V_per_m2": 2.83, "asymmetry": 0.61}, "N1": {"Vzz_1e21_V_per_m2": -1.52, "asymmetry": 0.26, "Vzz_axis": "along c", "isotope": "14N", "quadrupole_coupling_size_MHz": 0.751, "highest_NQR_line_MHz": 0.612}, "N2": {"Vzz_1e21_V_per_m2": 0.53, "asymmetry": 0.9, "Vzz_axis": "at 73° to its shortest bond (to Si)", "isotope": "14N", "quadrupole_coupling_size_MHz": 0.262, "highest_NQR_line_MHz": 0.256}}}, "structure": {"origin_choice": 2, "cell": {"a": 7.559, "b": 9.624, "c": 19.273}, "sites": [["Ca", "16g", 0.125, 0.125, 0.2876], ["Ca", "16g", 0.125, 0.125, 0.4729], ["Mg", "8a", 0.125, 0.125, 0.125], ["Si", "16e", 0.4682, 0.125, 0.125], ["N", "16f", 0.125, 0.4852, 0.125], ["N", "32h", 0.0884, 0.371, 0.4481]], "relaxed_in": "r²SCAN", "starting_structure": "a guess, made by putting other elements into another crystal's structure, and relaxing or resizing it with learned potentials"}, "ground_state": {"method": "r²SCAN", "program": "dft", "energy_above_hull_meV_per_atom": 0, "magnetic_order": "none"}, "notes_on_the_results": {"notes": ["By Löwdin's projections, N1's p orbital along the axis of Vzz holds 1.56 electrons, and the two across it 1.47 each on average; N2's p orbital along the axis of Vzz holds 1.54 electrons, and the two across it 1.51 each on average. These counts move charge from anions to cations, so they compare only between sites with like neighbours, and to about 0.03 electron. In our tests an imbalance of under 0.2 electron followed the gradient poorly.", "Where the asymmetry is near 1, Vzz's sign and axis say little."]}, "run_times": {"this_property": ["r²SCAN single point with electric field gradients (26 atoms, 100 k-points): 18 s on 4 vCPUs (AMD EPYC).", "r²SCAN single point (26 atoms, 100 k-points): 27 s on 4 vCPUs (AMD EPYC).", "Together these used 3.0 vCPU-minutes."]}}